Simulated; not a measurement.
{"material": "amorphous Sb₅₇In₁₁Te₁₈Se₁₄", "family": "selector and phase-change alloys", "design": {"base": "Sb", "second": "In", "second_percent": 11, "third": "Se", "third_percent": 14, "fourth": "Te", "fourth_percent": 18}, "nominal_atomic_percent": {"In": 11.0, "Sb": 57.0, "Se": 14.0, "Te": 18.0}, "method": "One cell of this glass, which learned potentials quenched from the melt and DFT then relaxed. One cell's values scatter about the glass's. The melts were cooled under a load, which was chosen to bring six trial glasses near their measured densities. So fast a quench leaves more disorder than a real glass has, and the composition may really crystallise or unmix. The cells were relaxed in r²SCAN+rVV10 at one k-point, without spin, first by VASP and then more tightly by our DFT code, which moved this cell's atoms by up to 0.19 Å. The density, the neighbours, the spectrum and HSE06's levels are our DFT code's, of the cells as it left them. The moduli, the formation energy and any dielectric constant are VASP's, of the cells as VASP had left them. A cell counts as relaxed if no force is over 0.15 eV/Å. A learned potential proposes how the ions follow a strain or a field, and directions in which it slides are pinned. That can leave one cell's modulus a fifth too high. The moduli are Voigt's averages, an upper bound. Neighbours are counted within 0.4 Å of the sum of their covalent radii but not across four-membered rings, and their means are over the atoms. The mean bond length averages each kind of bond's median. The formation energy is from the elements' crystals and molecules, whose runs had their own cutoff and k-meshes, with no correction. The electrons' responses are plain r²SCAN's. The spectrum is our DFT code's, of independent electrons on a 2×2×2 mesh, with the empty bands raised by HSE06's shift. Tauc's line is fitted where α is 100,000 to 400,000 per cm. The index is at 1550 nm, from that spectrum alone. The index leaves out the defects' absorption, below the Tauc gap or under 0.25 eV in r²SCAN. A nearly gapless cell's index can be a fifth from the others'. In plain r²SCAN this cell's gap is 0.29 eV at Γ, but it has none on the spectrum's mesh, so a gap at Γ overstates its band gap.", "check_against_measurements": {"summary": "Against measurements on chalcogenide films and glasses, this method's mean error, and its root-mean-square error in a change, were: density 3% low and 4% (32 cases, and 1 with no value); Young's modulus 14% low and 20% (32 cases); index 7% high and 11% (18 cases); dielectric constant κ 4% high and 24% (8 cases, and 2 with no value); Tauc gap 22% low and 29% (27 cases). Over amorphous materials of all sorts, they were 1% high and 2% for 50 bond lengths, and 1% high and 13% for 53 coordination numbers. Between like materials the Tauc gap did no better than predicting no change. There were too few cases to judge dielectric constant κ. No formation energy or thermal conductivity was compared. The check didn't have our DFT code's relaxation, spectra and levels, so the errors with those are untested.", "properties": {"density": {"bar": "met", "least_change_taken_as_resolved": "10%"}, "Young's modulus": {"bar": "missed, with an error in a change of 20%, against a bar of 13% and 44% for predicting no change", "least_change_taken_as_resolved": "22%"}, "refractive index": {"bar": "missed, with an error in a change of 11%, against a bar of 3.5% and 22% for predicting no change", "least_change_taken_as_resolved": "13%"}, "mean bond length": {"bar": "missed, with an error in a change of 2.7% among films, against a bar of 2% and 22% for predicting no change", "least_change_taken_as_resolved": "4%"}, "mean coordination number": {"bar": "missed, with an error in a change of 13% (15% among films), against a bar of 10% and 69% for predicting no change", "least_change_taken_as_resolved": "17%"}}, "failed": {"Tauc gap, between like materials": "an error in a change of 29%, against a bar of 9% and 24% for predicting no change"}}, "atoms_in_the_cell": {"In": 11, "Sb": 57, "Se": 14, "Te": 18}, "density_g_per_cm3": 6.071, "youngs_modulus_gpa": null, "mean_coordination": 3.06, "mean_bond_length_angstrom": 2.856, "formation_energy_ev_per_atom": -0.06, "refractive_index": 5.534, "bulk_modulus_gpa": null, "shear_modulus_gpa": null, "hse06_gap_between_levels_at_gamma_ev": 0.395, "failures": ["It gave no response to a field. As VASP had left it, its gap in r²SCAN is under 0.25 eV, which is too narrow for a finite field."], "structure_from_the_learned_potential": {"cubic_cell_side_angstrom": 14.561, "positions_angstrom": {"In": [[0.483, 5.301, 4.175], [1.274, 1.834, 9.875], [11.955, 7.985, 13.711], [9.781, 2.108, 4.238], [11.273, 6.512, 6.476], [8.916, 7.837, 1.123], [5.278, 9.351, 0.756], [0.423, 6.055, 0.182], [6.861, 2.599, 6.716], [11.932, 3.56, 1.332], [14.058, 1.051, 4.334]], "Sb": [[4.018, 0.821, 7.001], [2.29, 1.904, 5.008], [9.159, 6.186, 9.081], [5.026, 6.846, 7.688], [1.04, 14.323, 11.947], [10.007, 2.416, 12.717], [4.667, 1.553, 11.364], [12.412, 11.597, 4.441], [6.017, 11.817, 11.499], [13.939, 0.568, 14.225], [4.576, 8.911, 9.701], [6.677, 4.597, 9.269], [5.081, 13.823, 9.585], [6.266, 11.845, 7.053], [1.265, 14.471, 7.721], [4.694, 13.409, 5.029], [7.243, 9.97, 9.358], [13.384, 5.492, 8.665], [2.592, 5.602, 10.699], [5.789, 6.424, 11.383], [0.285, 9.261, 9.757], [10.157, 11.778, 8.808], [4.394, 5.465, 0.52], [12.537, 0.99, 9.965], [12.153, 8.196, 9.854], [12.876, 12.982, 8.787], [10.714, 2.328, 8.232], [5.683, 0.769, 2.503], [9.523, 0.417, 0.358], [11.377, 9.554, 7.408], [10.987, 4.335, 10.273], [3.959, 3.075, 2.931], [7.403, 2.297, 0.684], [0.249, 10.195, 1.279], [3.705, 3.337, 9.245], [1.528, 6.994, 8.381], [8.985, 12.988, 6.453], [2.322, 10.174, 3.322], [8.41, 7.855, 11.336], [14.153, 10.45, 7.191], [7.844, 5.899, 4.75], [7.39, 2.435, 11.035], [9.044, 11.696, 14.432], [7.617, 7.919, 6.934], [13.65, 12.071, 11.466], [3.382, 10.879, 12.168], [13.135, 12.499, 1.779], [13.72, 3.221, 6.919], [2.458, 12.849, 14.142], [10.265, 14.481, 11.265], [1.784, 1.807, 1.053], [3.823, 8.411, 5.532], [12.914, 9.019, 3.189], [9.626, 10.952, 4.467], [1.85, 4.284, 6.472], [2.466, 12.612, 9.739], [8.142, 0.876, 8.75]], "Se": [[3.926, 0.416, 14.535], [7.426, 0.871, 4.653], [12.694, 2.77, 13.433], [12.662, 6.079, 1.373], [11.87, 13.325, 13.03], [0.6, 13.852, 2.722], [14.37, 3.113, 2.596], [9.195, 4.051, 6.165], [6.21, 4.69, 13.281], [12.532, 4.552, 4.978], [11.311, 1.06, 2.168], [11.033, 9.659, 1.033], [7.527, 9.596, 13.95], [14.352, 7.66, 12.822]], "Te": [[5.13, 4.455, 5.328], [2.124, 3.963, 13.729], [3.62, 7.916, 13.625], [11.129, 10.019, 11.734], [6.332, 9.774, 4.994], [10.194, 7.288, 3.81], [9.028, 4.09, 2.174], [2.044, 6.827, 2.357], [4.342, 11.655, 1.924], [0.04, 4.237, 10.916], [0.21, 8.237, 5.423], [3.204, 10.422, 7.623], [6.939, 13.533, 13.613], [11.654, 0.266, 5.636], [6.322, 7.224, 2.305], [2.086, 12.279, 5.296], [8.339, 12.577, 2.492], [9.763, 6.173, 13.486]]}}, "structure_relaxed_by_dft": {"cubic_cell_side_angstrom": 14.697, "positions_angstrom": {"In": [[0.418, 5.179, 4.023], [1.372, 1.547, 10.155], [11.955, 7.964, 13.833], [10.038, 2.249, 4.227], [11.415, 6.513, 6.503], [8.946, 7.844, 1.173], [5.392, 9.396, 0.869], [0.323, 6.057, 0.102], [7.05, 2.708, 6.793], [12.027, 3.553, 1.169], [14.366, 1.032, 4.18]], "Sb": [[4.009, 0.795, 7.139], [2.324, 1.926, 5.109], [9.441, 6.472, 9.263], [5.244, 6.94, 7.789], [0.752, 14.102, 12.185], [9.85, 2.381, 12.583], [3.913, 1.684, 11.518], [12.77, 11.695, 4.384], [5.812, 12.003, 11.639], [14.102, 0.727, 14.436], [4.69, 9.014, 9.75], [6.719, 4.482, 9.668], [4.695, 14.052, 9.887], [6.475, 11.997, 7.066], [1.305, 14.574, 7.838], [4.81, 13.588, 5.135], [7.233, 10.315, 9.715], [13.479, 5.49, 8.821], [2.581, 5.688, 10.833], [5.765, 6.474, 11.549], [0.208, 9.318, 9.887], [10.351, 11.936, 8.716], [4.403, 5.538, 0.605], [12.553, 0.901, 10.164], [12.12, 8.27, 9.765], [13.031, 13.044, 9.028], [10.751, 2.293, 8.369], [5.84, 0.956, 2.679], [9.203, 0.772, 0.269], [11.576, 9.713, 7.324], [11.069, 4.383, 10.34], [4.035, 3.197, 3.063], [7.269, 2.757, 0.875], [0.386, 10.309, 1.312], [3.923, 3.596, 9.314], [1.398, 7.095, 8.558], [9.181, 13.177, 6.379], [2.563, 10.332, 3.257], [8.395, 7.951, 11.553], [14.387, 10.512, 7.274], [8.03, 6.111, 4.934], [7.198, 2.137, 11.307], [9.394, 11.546, 14.469], [7.89, 7.977, 7.216], [13.417, 12.016, 11.759], [3.299, 10.814, 12.308], [13.378, 12.585, 1.735], [13.798, 3.315, 6.953], [2.427, 12.801, 14.315], [10.232, 14.503, 11.376], [1.914, 1.791, 0.915], [4.187, 8.561, 5.581], [13.345, 9.056, 3.301], [9.94, 11.148, 4.396], [1.753, 4.368, 6.424], [2.248, 12.572, 9.798], [8.126, 0.919, 8.855]], "Se": [[3.9, 0.242, 14.539], [7.621, 1.004, 4.658], [12.895, 2.822, 13.488], [12.689, 6.088, 1.337], [11.731, 13.455, 13.285], [0.766, 13.983, 2.532], [14.449, 3.071, 2.445], [9.374, 4.177, 6.285], [6.257, 4.806, 13.503], [12.631, 4.579, 4.962], [11.2, 1.095, 1.93], [11.14, 9.637, 1.046], [7.582, 9.629, 14.146], [14.318, 7.648, 12.873]], "Te": [[5.256, 4.445, 5.376], [2.219, 4.084, 13.821], [3.633, 8.134, 13.828], [10.948, 9.922, 11.715], [6.652, 9.933, 5.089], [10.292, 7.47, 3.91], [9.143, 4.277, 2.292], [1.887, 6.863, 2.325], [4.569, 11.816, 1.892], [0.172, 4.06, 10.905], [0.35, 8.307, 5.537], [3.352, 10.476, 7.651], [7.306, 13.514, 13.493], [11.959, 0.439, 5.523], [6.345, 7.27, 2.446], [2.244, 12.408, 5.218], [8.726, 12.657, 2.327], [9.713, 6.213, 13.578]]}}, "structure_as_vasp_had_left_it": {"cubic_cell_side_angstrom": 14.691, "positions_angstrom": {"In": [[0.433, 5.207, 4.037], [1.463, 1.565, 10.204], [11.976, 7.918, 13.854], [10.04, 2.251, 4.267], [11.43, 6.476, 6.524], [8.964, 7.829, 1.168], [5.379, 9.376, 0.91], [0.397, 6.1, 0.104], [7.011, 2.678, 6.782], [11.983, 3.609, 1.198], [14.321, 1.055, 4.137]], "Sb": [[4.019, 0.795, 7.146], [2.312, 1.908, 5.095], [9.425, 6.474, 9.258], [5.214, 6.933, 7.755], [0.765, 14.094, 12.218], [9.914, 2.396, 12.659], [4.096, 1.655, 11.569], [12.745, 11.693, 4.379], [5.867, 11.951, 11.628], [14.07, 0.752, 14.466], [4.669, 9.02, 9.715], [6.686, 4.551, 9.589], [4.733, 14.007, 9.881], [6.427, 12.009, 7.045], [1.321, 14.562, 7.876], [4.773, 13.598, 5.107], [7.271, 10.256, 9.659], [13.465, 5.458, 8.868], [2.581, 5.705, 10.852], [5.752, 6.503, 11.538], [0.19, 9.32, 9.883], [10.329, 11.95, 8.724], [4.453, 5.503, 0.607], [12.598, 0.919, 10.14], [12.103, 8.257, 9.757], [13.037, 13.041, 9.008], [10.741, 2.268, 8.351], [5.837, 0.917, 2.644], [9.28, 0.719, 0.325], [11.536, 9.711, 7.32], [11.032, 4.374, 10.335], [4.027, 3.167, 3.028], [7.316, 2.714, 0.847], [0.359, 10.301, 1.278], [3.891, 3.598, 9.326], [1.381, 7.083, 8.561], [9.161, 13.185, 6.368], [2.468, 10.358, 3.315], [8.388, 7.991, 11.541], [14.357, 10.511, 7.261], [8.03, 6.107, 4.936], [7.213, 2.219, 11.259], [9.38, 11.54, 14.44], [7.863, 8.005, 7.203], [13.422, 12.002, 11.745], [3.332, 10.799, 12.332], [13.271, 12.527, 1.693], [13.838, 3.284, 6.995], [2.412, 12.77, 14.349], [10.245, 14.543, 11.36], [1.903, 1.82, 0.894], [4.127, 8.587, 5.555], [13.292, 9.049, 3.273], [9.909, 11.135, 4.395], [1.789, 4.36, 6.431], [2.25, 12.574, 9.844], [8.096, 0.882, 8.85]], "Se": [[3.892, 0.23, 14.532], [7.617, 0.986, 4.64], [12.743, 2.831, 13.468], [12.752, 6.138, 1.361], [11.723, 13.439, 13.265], [0.656, 14.012, 2.384], [14.454, 3.12, 2.406], [9.354, 4.167, 6.311], [6.284, 4.792, 13.461], [12.645, 4.512, 4.993], [11.26, 1.094, 1.995], [11.144, 9.646, 1.043], [7.562, 9.626, 14.145], [14.345, 7.666, 12.85]], "Te": [[5.254, 4.444, 5.319], [2.259, 4.085, 13.789], [3.65, 8.119, 13.813], [10.954, 9.919, 11.723], [6.638, 9.922, 5.081], [10.32, 7.441, 3.916], [9.159, 4.275, 2.295], [1.972, 6.873, 2.332], [4.528, 11.788, 1.952], [0.179, 4.047, 10.982], [0.305, 8.28, 5.529], [3.332, 10.498, 7.635], [7.345, 13.547, 13.438], [11.948, 0.419, 5.573], [6.362, 7.22, 2.446], [2.129, 12.546, 5.152], [8.683, 12.632, 2.316], [9.728, 6.186, 13.583]]}}, "notes_on_the_results": {"why_null": "Values of youngs_modulus_gpa, bulk_modulus_gpa and shear_modulus_gpa that aren't known to be sound are left out."}, "run_times": ["melt and quench on a learned NEP in LAMMPS, and an anneal on PET-MAD-S 1.6, 6 runs (100 atoms): 840 to 1,375 s each on 4 vCPUs (AMD EPYC).", "r²SCAN+rVV10 relaxation in our DFT code, 6 runs (100 atoms): 105 to 167 s each on 8 vCPUs (AMD EPYC).", "r²SCAN optical spectrum and HSE06 levels in our DFT code, 6 runs (100 atoms): 129 to 214 s each on 16 vCPUs (AMD EPYC, Intel Xeon)."]}